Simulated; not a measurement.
{"molecule": "TaCl4(OMe)", "what": "The cross section and rate for the ionisation of tetrachloro(methoxo)tantalum by electrons, with its polarisability, in the gas", "formula": "CH3Cl4OTa", "ligands": {"OMe": "methoxo"}, "about": "Each species is calculated as one molecule in vacuum, in its lowest form found. Molecules are chosen to fill series, and some have never been made.", "series": ["The ions of TaCl4X, in the gas", "The ions of TaClₙ(OMe), in the gas", "The ions of TaCl₅₋ₙ(OMe)ₙ, in the gas"], "method": {"structure": "The lowest form found of the neutral, a singlet, from starts that the learned potential OrbMol-v2 proposed. It was relaxed in ωB97X-D3(BJ), in PySCF.", "cross_section": "The binary-encounter-Bethe (BEB) model of Kim and Rudd (Phys. Rev. A 50, 3954), a formula with no fitted constant, on the binding and kinetic energies of Hartree–Fock orbitals from PySCF 2.15.1. Those are in def2-TZVP. The level with the largest share (94%) of the orbital that ωB97X-D3(BJ)'s ion lacks is moved to ωB97M-V's vertical ionisation energy, as is any that lies above that, and the others keep Hartree–Fock's energies, which are often too deep. The rates depend strongly on those levels, so they're rougher than the peak. It's the total over all the ions that a collision gives, but leaves out excitation followed by autoionisation. Orbitals of like energies are listed together. Atoms beyond Ne have that basis uncontracted, and SBKJC core potentials, after Huo and Kim (Chem. Phys. Lett. 319, 576). Ionisation from those cores is left out.", "on_G₀W₀'s_levels": "The same sum, on ωB97X-D3(BJ)'s orbitals in that basis, with their binding energies from PySCF's G₀W₀ (density-fitted, by analytic continuation), and with no level moved. Each estimates a band of the photoelectron spectrum, without spin–orbit coupling, though beyond about 20 eV a real band often breaks up into satellites. Levels that DFT puts deeper than 40 eV only keep DFT's energies, and are marked so. A level's make-up is Löwdin's, in the free atoms' orbitals.", "dipole_and_polarisability": "ωB97M-V without its VV10 term, in PySCF, with all electrons in x2c-TZVPPall and diffuse functions. The polarisability is the electronic part alone, from the dipole in small static fields."}, "checks_against_measurements": ["On 1 measured peak cross section of a transition metal's compound, BEB on Hartree–Fock's levels is off by 0.30 Å² (2.0%), but that is too few to judge. BEB on G₀W₀'s levels is off by 9.7%.", "The rates, and the cross sections away from the peak, aren't checked.", "On 23 measured first photoelectron bands of transition metals' compounds (mostly closed shells), G₀W₀ is off by a mean of 0.25 eV (2.6%) and at most 0.7 eV, which passes the limit of 5% that was set beforehand. Their deeper levels aren't checked.", "On 16 measured polarisabilities (of hydrides, halides, three metallocenes and OsO4), ωB97M-V is off by a mean of 0.31 Å³ (3.6%), which passes the limit of 6% that was set beforehand, as do its trends. It had no case like this one, so this counts as unchecked."], "vertical_ionisation_energy_eV": {"ωB97M-V": 10.81, "PBE0-D3(BJ)": 10.48, "r²SCAN-D4": 10.18, "B2GP-PLYP-D3(BJ)": 10.71, "CCSD(T)": 10.8}, "Hartree–Fock_orbitals_[binding_eV,kinetic_eV,electrons]": [[11.9, 25.4, 2, "moved to the ionisation energy"], [12.1, 24.8, 2], [12.8, 37.2, 2], [12.9, 32.7, 4], [13.0, 24.5, 2], [13.9, 25.3, 4], [14.3, 25.5, 2], [14.9, 28.0, 6], [15.2, 26.7, 2], [15.8, 24.2, 2], [18.3, 37.6, 4], [19.0, 48.9, 2], [26.1, 44.6, 2], [29.4, 16.0, 4], [30.1, 15.6, 4], [37.4, 72.4, 2], [53.5, 46.6, 6], [92.5, 36.2, 2], [307.8, 436.0, 2], [560.8, 794.3, 2]], "BEB_cross_section_Å²": {"12 eV": 0.148, "15 eV": 1.62, "20 eV": 6.16, "30 eV": 12.6, "50 eV": 18.0, "70 eV": 19.3, "100 eV": 18.9, "200 eV": 15.1, "500 eV": 8.85, "1000 eV": 5.37}, "its_peak": {"eV": 76, "Å²": 19.3}, "BEB_rate_coefficient_for_Maxwellian_electrons_m³_per_s": {"kT = 2 eV": {"value": 2.4e-16, "with_the_methods'_highest_and_lowest_ionisation_energies": [2.4e-16, 2.8e-16]}, "kT = 3 eV": {"value": 2.6e-15, "with_the_methods'_highest_and_lowest_ionisation_energies": [2.6e-15, 2.8e-15]}, "kT = 5 eV": {"value": 2.1e-14, "with_the_methods'_highest_and_lowest_ionisation_energies": [2.1e-14, 2.2e-14]}, "kT = 10 eV": {"value": 1.2e-13, "with_the_methods'_highest_and_lowest_ionisation_energies": [1.2e-13, 1.3e-13]}}, "on_G₀W₀'s_levels": {"G₀W₀_levels_[binding_eV,kinetic_eV,electrons,make-up]": [[11.1, 25.5, 4, "99% Cl 3p"], [11.6, 40.9, 4, "54% Cl 3p, 34% O 2p"], [11.9, 30.4, 2, "83% Cl 3p"], [12.0, 24.1, 2, "98% Cl 3p"], [12.8, 25.5, 4, "84% Cl 3p"], [13.1, 25.8, 2, "86% Cl 3p"], [13.6, 27.6, 6, "55% Cl 3p, 21% Ta 5d"], [13.8, 27.1, 2, "74% Cl 3p, 22% Ta 5d"], [14.4, 24.4, 2, "79% Cl 3p"], [16.6, 36.1, 4, "38% C 2p, 32% O 2p"], [17.2, 50.1, 2, "46% O 2p, 23% C 2p"], [23.1, 46.7, 2, "35% C 2s, 28% H 1s"], [24.5, 16.2, 4, "90% Cl 3s"], [25.1, 15.6, 4, "88% Cl 3s"], [31.6, 72.6, 2, "65% O 2s"], [48.1, 46.4, 6, "97% Ta 5p", "DFT's"], [82.6, 36.6, 2, "98% Ta 5s", "DFT's"], [281.8, 435.5, 2, "99% C 1s", "DFT's"], [524.5, 793.8, 2, "100% O 1s", "DFT's"]], "BEB_cross_section_Å²": {"12 eV": 0.293, "15 eV": 2.96, "20 eV": 8.38, "30 eV": 15.7, "50 eV": 21.4, "70 eV": 22.6, "100 eV": 21.8, "200 eV": 17.1, "500 eV": 9.96, "1000 eV": 6.01}, "its_peak": {"eV": 72, "Å²": 22.6}, "BEB_rate_coefficient_for_Maxwellian_electrons_m³_per_s": {"kT = 2 eV": 3.9e-16, "kT = 3 eV": 3.9e-15, "kT = 5 eV": 2.8e-14, "kT = 10 eV": 1.6e-13}, "agreement": "Its first level, at 10.99 eV, is 2% above ωB97M-V's vertical ionisation energy without its spin–orbit shift. Its peak is 17% above that on Hartree–Fock's levels, and its rate at kT = 3 eV is 50% above theirs."}, "in_ωB97M-V": {"dipole_moment_D": 3.97, "mean_polarisability_Å³": 17.7}, "atoms_in_ωB97X-D3(BJ)_Å": "Ta 0.000 0.000 0.000; Cl -1.032 1.566 -1.347; Cl -1.201 -1.397 1.346; Cl 0.045 1.639 1.662; Cl 2.271 -0.197 0.076; C -0.473 -1.545 -2.748; O -0.140 -1.134 -1.447; H -0.952 -0.710 -3.268; H -1.159 -2.393 -2.693; H 0.438 -1.839 -3.273", "run_times": ["ωB97X-D3(BJ) relaxations of a neutral species, with its vibrations, and its single points in four functionals and with spin–orbit coupling, and its ions at that structure, its Hartree–Fock orbitals and its dipole in small fields, in PySCF (10 atoms): 1,956 s on 8 vCPUs (AMD EPYC).", "ωB97X-D3(BJ) single points of a neutral and its cation, with the neutral's Hartree–Fock orbitals and G0W0 levels, in PySCF (10 atoms): 143 s on 8 vCPUs (Intel Xeon)."]}